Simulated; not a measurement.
{"formula": "CuAu5Zn8", "space_group": "I-4", "property": "orbital make-up of the electronic states", "method": {"name": "r²SCAN, with Löwdin's projections of the states", "program": "our DFT code", "known_error": "In our tests on 61 crystals, our DFT code and VASP agreed within 0.05 eV on a centre and 1 point on a share nine times in ten, but another choice of orbitals often changes a share by 10 to 60% of itself, and typically moves a centre by 0.1 eV, or by 0.3 for an early metal's d and 0.7 for a metal's p."}, "notes": ["Our DFT code projects the states on free atoms' orbitals, made orthogonal by Löwdin's method, and our own script averages over energy, so counts and shares are approximate.", "A shell's centre is the mean energy of the middle 80% of its filled states, over all its element's atoms, and its marks are the means around their 10% and 90% points. Its count includes its share of the bonds, so a formally empty shell has one too.", "In our tests against measurement (in arXiv:1505.05245 and arXiv:2007.11150), r²SCAN put the d states of Zn and Cd 1.6 to 3.2 eV too high.", "Energies are from the Fermi level, and states are counted down to −12 eV, or −17 for Zn 3d. A shell may have gaps between its marks, so its centre is a mean and needn't be a level. Weight in a distant band can pull a mark far out, and the centre too.", "Densities of states are of both spins, and are converged to about 5%, except beside narrow peaks and in dips. Those at the Fermi level are averaged over about 0.1 eV, so beside a steep edge they take in its tail.", "These states are calculated without spin–orbit coupling, which would split Au 5d."], "caution": "Some of these results are doubtful; see the notes after them.", "values": {"filled_shells": {"Cu 3d": {"electrons_per_atom": 9.8, "centre_eV": -3.42, "lower_mark_eV": -4.3, "upper_mark_eV": -2.9}, "Au 5d": {"electrons_per_atom": 9.8, "centre_eV": -4.99, "lower_mark_eV": -7.0, "upper_mark_eV": -3.6}, "Zn 3d": {"electrons_per_atom": 10.0, "centre_eV": -7.73, "lower_mark_eV": -8.2, "upper_mark_eV": -6.9}}, "states_at_the_fermi_level_per_eV_per_atom": 0.29, "mean_states_per_eV_per_atom_in_ranges_from_the_fermi_level": {"−1.5 to 0 eV": 0.28, "−0.3 to 0 eV": 0.28, "0 to 0.3 eV": 0.27, "0 to 1.5 eV": 0.26}, "shares_at_the_fermi_level_percent": {"Au 5d": 7, "Cu 3d": 1, "Zn 3d": 1, "the rest": 91}, "states_at_the_fermi_level_per_eV_per_atom_of_its_element": {"Cu 3d": 0.053, "Au 5d": 0.056, "Zn 3d": 0.006}}, "structure": {"cell": {"a": 7.326, "c": 8.292}, "sites": [["Cu", "2a", 0, 0, 0], ["Au", "2c", 0, 0.5, 0.25], ["Au", "8g", 0.1268, 0.2219, 0.5794], ["Zn", "8g", 0.0921, 0.1606, 0.2507], ["Zn", "8g", 0.0733, 0.3221, 0.9064]], "relaxed_in": "r²SCAN", "starting_structure": "a calculated one from the Alexandria database"}, "ground_state": {"method": "r²SCAN", "program": "our DFT code", "energy_above_hull_meV_per_atom": 94, "magnetic_order": "none"}, "notes_on_the_results": {"notes": ["Within 1.5 eV of the Fermi level the density of states, per eV and atom and averaged over about 0.1 eV, is highest (0.29) at −0.25 eV. Within 1.5 eV of the Fermi level it is lowest (0.22) at +0.45 eV.", "The rest of the states lies in shells that aren't named, such as most elements' outer s, or in no orbital, as between the atoms. At the Fermi level it is so large that the named shells are a poor description. Most metals' empty p shells aren't projected on, so their neighbours' counts and shares take in part of that weight.", "The remaining notes are on the crystal's structure and ground state.", "The crystal's relaxation moved far from the starting structure."]}, "run_times": {"this_property": ["Our DFT code, r²SCAN single point with density of states (14 atoms, 7×7×7 k-mesh, 13×13×13 k-mesh for the density of states): 1.8 min on 16 vCPUs (Intel Xeon)."]}}